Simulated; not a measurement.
{"material": "amorphous SiO₂/largely crystalline HfO₂ with an oxide layer of 75% La and 25% B", "family": "dipole layers between amorphous silica and largely crystalline hafnia", "design": {"dopant": "B", "codopant": "La", "share": 75}, "added_cations_1e14_per_cm2": {"B": 1.81, "La": 5.44}, "method": "Learned potentials made this structure. NEP89 quenched the two films, and PET-MAD relaxed them, and then, with every mass set to 25 u, melted the middle of the stack at 5000 K, held it at 3200 K for 4.5 ps, cooled it to 1400 K in 9 ps and then to 100 K, and relaxed it. r²SCAN at 500 eV (PAW, Γ point, dipole correction) then relaxed it for up to 12 steps, towards 0.12 eV/Å. Atoms tagged 0 stayed where the potentials put them, and those tagged 2 moved as one body. The undoped stacks' and crystalline oxides' values were calculated beforehand in the DFT code, with the same PAW files. A threshold shift is the vacuum step of a blank, which is the same stack with a layer of HfO₂, less this stack's.", "check_against_measurements": "This method missed its check: for six elements, differences between mean shifts were 0.32 V off, where 0.25 was allowed and predicting no change gives 0.44. That supports a large change's direction, and not its size. The other quantities are unchecked.", "limits": "There is no silicon channel, gate metal or fixed charge, and the layer was put at the interface by hand. The potentials have no explicit long-range electrostatics. PET-MAD's energies favour large dipoles more than r²SCAN's do, so it probably exaggerates differences between layers. The slab's free faces can set its gap. The melt's height is fixed by an assumed volume for each oxide, which the added thickness mostly repeats.", "note": "This is one small glass. Its step scatters from glass to glass by 0.6 to 1.2 V, depending on the layer, so only the mean of many is a prediction. A state's shares are as the DFT code divides it among the atoms, and another division would give other shares.", "zero_of_the_shifts": "The blank only adds HfO₂ to HfO₂, which should shift nothing, yet its vacuum step lies 0.26 ± 0.05 V from that of the stack with no layer, for an unknown cause. So the zero of these shifts is unsure by about that much, and those from the blank were mostly more negative than the measured ones.", "threshold_shift_of_all_cells_V": {"mean": -0.609, "standard_error": 0.068, "cells": 127, "mean_from_the_stack_with_no_layer": -0.345}, "r2SCAN": {"vacuum_step_hafnia_less_silica_eV": -1.227, "slab_gap_eV": 4.131, "highest_filled_state_shares": {"Si": 0.0, "O": 0.95, "Hf": 0.04, "B": 0.0, "La": 0.01}, "lowest_empty_state_shares": {"Si": 0.0, "O": 0.4, "Hf": 0.59, "B": 0.0, "La": 0.01}, "threshold_shift_V": -0.246, "largest_force_left_eV_per_angstrom": 0.055, "dopants": {"B": {"effective_coordination_number": 2.93, "oxygen_bond_angstrom": 1.372, "share_of_its_oxygens_on_Si": 0.17, "share_of_its_oxygens_on_Hf": 0.5}, "La": {"effective_coordination_number": 4.82, "oxygen_bond_angstrom": 2.405, "share_of_its_oxygens_on_Si": 0.37, "share_of_its_oxygens_on_Hf": 0.67}}, "Si_O_Si_bridges": 41, "oxygens_on_one_Si": 14, "O_O_bonds": 0}, "structure_from_the_learned_potentials": {"cell_angstrom": [10.5, 10.5, 29.0], "elements": "Si Si O O O O O Si O O Si O O O Si O O O Si O O Si Si O O O O Si O O O O Si O Si O Si O Si O O O O O Si O Si Si Si O O Si Si O O O O O O Si O O O O O Si O Si Si O Si O O O O Hf O Hf Hf Hf O O O O O O Hf Hf Hf O O O Hf Hf Hf O O O O O Hf O O O O Hf Hf O O Hf O Hf O O O Hf Hf O O O Hf Hf O O Hf O Hf Hf O Hf O Hf O O O O O O O O O O O O B La O O O O O B La La La O O O La O La O O O", "tags": "00011101010000001100100100011011000111101101111110000000010110110001011022212212211211211212211211212222111122221212121212111122212211111111222211111111111111111111", "positions_angstrom": [[7.484, 8.54, 6.027], [7.099, 0.85, 6.016], [1.597, 6.34, 5.685], [1.788, 1.657, 9.961], [5.292, 4.407, 11.863], [1.248, 1.858, 13.3], [4.735, 9.194, 8.694], [10.287, 2.29, 12.744], [6.748, 2.186, 5.149], [7.932, 4.591, 11.797], [2.865, 2.581, 6.152], [6.34, 3.605, 7.26], [8.898, 7.745, 6.074], [1.711, 3.65, 5.715], [1.023, 4.974, 6.326], [5.766, 0.5, 6.915], [9.844, 6.382, 12.234], [6.716, 2.455, 10.795], [5.43, 6.338, 5.791], [4.28, 2.982, 5.512], [4.407, 1.529, 9.833], [6.027, 9.98, 8.166], [9.657, 0.68, 7.846], [5.64, 0.242, 11.87], [5.428, 6.012, 7.406], [2.886, 7.628, 7.642], [1.308, 4.886, 7.928], [3.754, 4.783, 11.428], [1.399, 6.44, 10.119], [9.919, 5.189, 6.135], [6.666, 0.271, 9.414], [8.566, 9.248, 16.586], [6.574, 5.019, 8.043], [10.076, 2.051, 8.64], [5.82, 3.424, 5.719], [9.146, 2.15, 13.869], [5.82, 1.1, 10.556], [3.624, 0.158, 17.087], [9.519, 5.01, 11.488], [6.456, 7.503, 5.361], [2.775, 4.597, 12.665], [9.831, 4.999, 9.877], [7.07, 8.876, 7.575], [10.067, 1.292, 11.406], [6.606, 4.04, 11.008], [6.484, 4.837, 9.613], [8.081, 8.053, 15.566], [4.973, 1.109, 16.72], [2.446, 7.348, 10.934], [3.097, 2.569, 7.751], [2.08, 8.963, 5.556], [1.762, 10.338, 6.386], [2.645, 7.499, 6.037], [8.332, 1.097, 7.036], [2.472, 10.2, 7.83], [7.482, 9.965, 5.215], [10.321, 6.966, 8.085], [2.65, 8.713, 10.076], [4.007, 6.961, 5.348], [0.482, 5.785, 9.014], [5.537, 0.83, 15.265], [2.395, 1.121, 5.631], [10.088, 10.315, 9.256], [3.313, 3.875, 10.123], [0.201, 0.15, 6.715], [9.241, 6.435, 6.964], [7.943, 5.784, 7.655], [0.219, 1.256, 9.913], [3.154, 8.936, 8.564], [1.753, 7.794, 12.325], [3.135, 2.425, 9.386], [5.884, 4.93, 5.063], [5.649, 4.143, 21.921], [5.652, 7.644, 21.914], [8.177, 0.65, 22.115], [0.348, 7.733, 19.849], [8.174, 7.648, 22.112], [4.393, 0.643, 23.498], [8.144, 9.315, 18.624], [9.642, 4.146, 23.51], [2.923, 7.64, 22.105], [3.933, 1.81, 19.483], [9.559, 4.784, 18.503], [0.402, 0.656, 21.916], [1.794, 5.912, 16.485], [1.327, 0.327, 18.2], [4.394, 4.141, 23.503], [0.399, 4.145, 16.765], [5.474, 0.663, 19.805], [5.683, 2.395, 23.878], [10.304, 4.864, 15.027], [0.398, 4.144, 21.927], [9.643, 7.647, 23.499], [5.444, 7.563, 19.834], [0.517, 3.994, 19.835], [3.243, 2.389, 23.932], [1.74, 9.208, 20.216], [1.556, 2.283, 20.313], [0.434, 9.398, 23.861], [2.788, 0.094, 13.718], [1.811, 9.394, 22.394], [0.401, 7.642, 21.916], [2.927, 0.647, 22.107], [3.244, 9.391, 23.919], [6.916, 6.06, 20.182], [0.014, 0.908, 19.78], [8.33, 2.772, 18.595], [8.786, 0.755, 18.366], [8.493, 5.902, 23.931], [9.646, 0.648, 23.501], [5.654, 0.654, 21.919], [1.807, 2.394, 22.406], [6.5, 7.654, 18.066], [5.682, 9.395, 23.865], [4.287, 2.572, 17.035], [7.059, 5.896, 22.403], [2.458, 2.106, 17.882], [8.174, 4.147, 22.124], [0.057, 2.512, 18.255], [3.244, 5.896, 23.929], [5.093, 6.936, 15.813], [7.061, 9.398, 22.402], [1.16, 5.912, 20.284], [4.175, 6.18, 19.568], [7.824, 6.021, 18.271], [9.685, 9.536, 19.953], [4.392, 7.641, 23.493], [1.806, 5.891, 22.406], [8.496, 9.397, 23.93], [2.752, 9.331, 18.374], [0.433, 5.898, 23.877], [7.059, 2.398, 22.408], [6.742, 2.274, 20.103], [5.924, 5.263, 15.427], [6.85, 9.448, 20.2], [9.392, 2.604, 20.327], [1.371, 7.741, 18.025], [4.363, 9.33, 19.527], [9.097, 7.478, 18.866], [6.925, 4.213, 18.149], [8.495, 2.396, 23.937], [5.682, 5.895, 23.87], [0.435, 2.393, 23.88], [2.923, 4.143, 22.121], [2.219, 6.957, 17.211], [9.885, 0.978, 15.921], [8.243, 6.558, 16.271], [6.111, 0.704, 17.871], [1.366, 2.522, 16.136], [10.379, 3.807, 12.167], [8.856, 3.065, 16.505], [1.55, 0.554, 13.694], [10.095, 8.745, 12.456], [4.928, 4.066, 19.483], [1.704, 5.966, 13.964], [6.475, 8.256, 15.202], [0.449, 10.251, 14.059], [2.019, 4.045, 18.357], [7.996, 4.403, 14.784], [3.763, 6.405, 11.057], [4.824, 9.782, 13.74], [8.914, 8.195, 14.194], [3.472, 7.572, 17.177], [3.864, 7.301, 14.415]]}, "structure_after_r2SCAN": {"cell_angstrom": [10.5, 10.5, 29.0], "elements": "Si Si O O O O O Si O O Si O O O Si O O O Si O O Si Si O O O O Si O O O O Si O Si O Si O Si O O O O O Si O Si Si Si O O Si Si O O O O O O Si O O O O O Si O Si Si O Si O O O O Hf O Hf Hf Hf O O O O O O Hf Hf Hf O O O Hf Hf Hf O O O O O Hf O O O O Hf Hf O O Hf O Hf O O O Hf Hf O O O Hf Hf O O Hf O Hf Hf O Hf O Hf O O O O O O O O O O O O B La O O O O O B La La La O O O La O La O O O", "tags": "00011101010000001100100100011011000111101101111110000000010110110001011022212212211211211212211211212222111122221212121212111122212211111111222211111111111111111111", "positions_angstrom": [[7.484, 8.54, 6.027], [7.099, 0.85, 6.016], [1.597, 6.34, 5.685], [1.8, 1.64, 9.946], [5.292, 4.409, 11.85], [1.254, 1.825, 13.247], [4.735, 9.194, 8.694], [10.291, 2.245, 12.697], [6.748, 2.186, 5.149], [7.936, 4.573, 11.79], [2.865, 2.581, 6.152], [6.34, 3.605, 7.26], [8.898, 7.745, 6.074], [1.711, 3.65, 5.715], [1.023, 4.974, 6.326], [5.766, 0.5, 6.915], [9.881, 6.341, 12.191], [6.713, 2.444, 10.803], [5.43, 6.338, 5.791], [4.28, 2.982, 5.512], [4.424, 1.51, 9.798], [6.027, 9.98, 8.166], [9.657, 0.68, 7.846], [5.656, 0.189, 11.818], [5.428, 6.012, 7.406], [2.886, 7.628, 7.642], [1.308, 4.886, 7.928], [3.755, 4.776, 11.404], [1.398, 6.426, 10.111], [9.919, 5.189, 6.135], [6.694, 0.263, 9.401], [8.551, 9.183, 16.498], [6.574, 5.019, 8.043], [10.076, 2.051, 8.64], [5.82, 3.424, 5.719], [9.129, 2.101, 13.796], [5.83, 1.089, 10.532], [3.621, 0.06, 16.99], [9.525, 4.974, 11.459], [6.456, 7.503, 5.361], [2.756, 4.586, 12.617], [9.811, 4.989, 9.845], [7.07, 8.876, 7.575], [10.075, 1.231, 11.376], [6.604, 4.029, 11.001], [6.495, 4.832, 9.61], [8.058, 8.006, 15.464], [4.965, 1.009, 16.636], [2.45, 7.33, 10.917], [3.097, 2.569, 7.751], [2.08, 8.963, 5.556], [1.762, 10.338, 6.386], [2.645, 7.499, 6.037], [8.332, 1.097, 7.036], [2.472, 10.2, 7.83], [7.482, 9.965, 5.215], [10.321, 6.966, 8.085], [2.644, 8.701, 10.068], [4.007, 6.961, 5.348], [0.476, 5.777, 9.01], [5.548, 0.724, 15.191], [2.395, 1.121, 5.631], [10.096, 10.3, 9.23], [3.333, 3.864, 10.098], [0.201, 0.15, 6.715], [9.241, 6.435, 6.964], [7.943, 5.784, 7.655], [0.235, 1.234, 9.893], [3.154, 8.936, 8.564], [1.759, 7.785, 12.299], [3.148, 2.411, 9.38], [5.884, 4.93, 5.063], [5.624, 4.074, 21.82], [5.626, 7.574, 21.813], [8.151, 0.581, 22.014], [0.31, 7.676, 19.752], [8.148, 7.579, 22.011], [4.367, 0.574, 23.397], [8.122, 9.262, 18.532], [9.617, 4.077, 23.409], [2.897, 7.571, 22.004], [3.929, 1.745, 19.385], [9.54, 4.719, 18.4], [0.377, 0.587, 21.816], [1.722, 5.86, 16.427], [1.319, 0.268, 18.103], [4.369, 4.072, 23.403], [0.374, 4.075, 16.668], [5.446, 0.583, 19.719], [5.657, 2.326, 23.777], [10.272, 4.779, 14.932], [0.373, 4.074, 21.826], [9.617, 7.577, 23.398], [5.427, 7.487, 19.732], [0.507, 3.932, 19.733], [3.218, 2.32, 23.832], [1.713, 9.15, 20.123], [1.543, 2.22, 20.22], [0.409, 9.329, 23.76], [2.779, 0.042, 13.641], [1.786, 9.325, 22.293], [0.375, 7.573, 21.815], [2.901, 0.577, 22.007], [3.218, 9.322, 23.818], [6.895, 6.0, 20.074], [0.007, 0.842, 19.685], [8.312, 2.698, 18.515], [8.78, 0.692, 18.263], [8.468, 5.832, 23.831], [9.621, 0.578, 23.4], [5.628, 0.584, 21.818], [1.781, 2.324, 22.306], [6.444, 7.567, 17.937], [5.657, 9.325, 23.765], [4.286, 2.476, 16.93], [7.033, 5.827, 22.302], [2.446, 2.041, 17.774], [8.149, 4.077, 22.023], [0.06, 2.447, 18.165], [3.219, 5.827, 23.828], [5.081, 6.899, 15.798], [7.036, 9.329, 22.301], [1.131, 5.855, 20.181], [4.156, 6.112, 19.46], [7.807, 5.957, 18.152], [9.666, 9.476, 19.846], [4.366, 7.572, 23.392], [1.781, 5.822, 22.305], [8.47, 9.328, 23.829], [2.732, 9.266, 18.289], [0.408, 5.829, 23.777], [7.033, 2.328, 22.308], [6.727, 2.194, 20.01], [5.91, 5.227, 15.428], [6.83, 9.367, 20.104], [9.383, 2.538, 20.23], [1.304, 7.71, 17.921], [4.34, 9.26, 19.443], [9.055, 7.408, 18.786], [6.917, 4.142, 18.056], [8.469, 2.327, 23.836], [5.657, 5.826, 23.769], [0.409, 2.324, 23.78], [2.898, 4.073, 22.02], [2.159, 6.909, 17.139], [9.863, 0.895, 15.846], [8.253, 6.518, 16.163], [6.094, 0.606, 17.794], [1.356, 2.462, 16.041], [10.381, 3.747, 12.088], [8.848, 2.984, 16.428], [1.548, 0.514, 13.619], [10.055, 8.729, 12.346], [4.928, 3.993, 19.378], [1.66, 5.948, 13.917], [6.451, 8.203, 15.127], [0.436, 10.216, 13.963], [2.021, 3.967, 18.264], [7.941, 4.308, 14.716], [3.775, 6.395, 11.011], [4.801, 9.703, 13.666], [8.865, 8.183, 14.086], [3.422, 7.497, 17.117], [3.862, 7.251, 14.385]]}, "run_times": ["melt and quench of 2 cells with the learned potential PET-MAD, 64 runs (164 atoms): 2,073 to 5,187 s each on 4 vCPUs (AMD EPYC, Intel Xeon).", "r²SCAN relaxation, 127 runs (164 atoms): 141 to 1,256 s each on 16 vCPUs (AMD EPYC, Intel Xeon).", "HSE06 single point, 4 runs (164 atoms): 614 to 1,033 s each on 16 vCPUs (Intel Xeon)."]}